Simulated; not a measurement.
{"formula": "CaLaNi2Ga4", "space_group": "Amm2", "property": "optical response and colour of a metal", "method": {"name": "r²SCAN", "program": "dft", "known_error": "In our tests on 21 metals, its reflectance near 633 nm missed the measured one by 4 percentage points in the median, but by 19 to 28 in copper, TiN and AuAl₂, and in an earlier test by 38 in VN."}, "notes": ["The spectrum is that of independent particles, without local fields or spin–orbit coupling. The free electrons' damping isn't calculated, but taken as 0.1 eV. The transitions between bands are smeared by 0.1 eV, and their lifetimes, which would smooth peaks and dips, are left out.", "A reflectance is a flat surface's at normal incidence, and the colour is that of its mirror reflection in daylight. They and ε are means over polarisations. The film is free-standing and has that mean ε, and the sunlight is AM1.5G. The sphere is far smaller than the wavelength, and a value for a range is a mean over photon energy.", "r²SCAN misplaces the f levels of La, so the transitions from or to them are unreliable.", "The lowest plasmon is taken as the first energy at which ε₁ rises through zero with an ε₂ under 2, or under 5 if that zero is sharp. The strongest peak of energy loss can lie far higher. Over 8 eV ε₁ often grazes zero, so the plasmon can be many eV wide, and another zero could have counted. Its energy hasn't been tested against measurement."], "structure": {"cell": {"a": 6.904, "b": 4.022, "c": 10.806}, "sites": [["Ca", "2a", 0, 0, 0], ["La", "2b", 0.5, 0, 0.1089], ["Ni", "2a", 0, 0, 0.2728], ["Ni", "2b", 0.5, 0, 0.8344], ["Ga", "4c", 0.1895, 0, 0.7245], ["Ga", "4c", 0.3048, 0, 0.3888]], "relaxed_in": "r²SCAN", "starting_structure": "a guess, made by putting other elements into a known structure and scaling its cell"}, "values": {"unscreened_plasma_energy_of_free_electrons_eV": 3.84, "least_unscreened_plasma_energy_over_polarisations_eV": 3.29, "polarisation_of_plasmon_and_onset": "along b", "lowest_plasmon_eV": 13.43, "interband_onset_eV": null, "reflectance_percent": {"450 nm": 50, "550 nm": 48, "633 nm": 51, "650 nm": 53}, "permittivity_at_633_nm": {"ε1": -1.9, "ε2": 15}, "interband_ε2": {"0.5 eV": 78, "0.75 eV": 44, "1 eV": 28, "1.25 eV": 23, "1.5 eV": 19, "2 eV": 14, "3 eV": 13, "5 eV": 8.1}, "plasmonic_quality_−ε1/ε2_at_633_nm": 0.13, "colour_CIELAB": {"L*": 75, "a*": 1, "b*": -1, "C*": 2}, "sunlight_absorbed_by_an_opaque_piece_percent": 42, "daylight_through_a_10_nm_film_percent": 30, "width_of_hyperbolic_range_eV": 0.0, "absorption_of_a_small_sphere_in_water_um2_per_um3": {"400 to 700 nm": 18, "700 to 1350 nm": 6.4}, "mean_interband_ε2_from_800_to_2500_nm": 34}, "ground_state": {"method": "r²SCAN", "program": "dft", "energy_above_hull_meV_per_atom": 34, "magnetic_order": "none"}, "notes_on_the_results": {"notes": ["The free electrons' plasma energy is 3.84 eV (3.7 along a, 4.5 along b and 3.3 along c). The plasmon is given for light polarised along b, where the crystal conducts best. That polarisation's ε₁ first rises through zero at 2.05 eV, but with an ε₂ of 11 that is too damped to count as a plasmon. The lowest zero that is sharp, or has little loss, is the plasmon at 13.43 eV.", "For light polarised along b, the ε₂ of the transitions between bands is already over 1 at 0.3 eV, the lowest energy that is looked at, so no onset is given. A clear window, in which it stays under 1 just above the plasmon, is looked for only where the plasmon lies under 5 eV.", "At 633 nm, by axis, ε is 0.14 + 14i along a, −2.3 + 12i along b and −3.7 + 19i along c. Depending on the polarisation, it reflects 48% along a, 49% along b and 57% along c, a contrast of 9 points.", "The absorption of a small sphere of it in water has no strong, clear peak between 0.5 and 5 eV, but rises to 64 μm² per μm³ by 5 eV. The sphere's plasmon needs ε₁ near −3.5 and a small ε₂.", "From 1.94 eV to 3.03 eV, ε₁ is negative for one polarisation and positive for another, and that is the widest of several such stretches. But to count as hyperbolic it has to be larger in size than ε₂ in both, and no such range is 0.05 eV wide. Within that stretch it comes nearest at 2.30 eV, where ε is 2.0 + 14i along a, 2.3 + 14i along b and −2.7 + 17i along c."]}, "run_times": {"this_property": ["r²SCAN single point with independent-particle optics (8 atoms, 384 k-points, 127 bands, k·p interpolation between the k-points): 2.2 min on 4 vCPUs (AMD EPYC)."]}}